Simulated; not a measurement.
{"formula": "Sr3Ag3Au8", "space_group": "Immm", "property": "orbital make-up of the electronic states", "method": {"name": "r²SCAN, with Löwdin's projections of the states", "program": "our DFT code", "known_error": "In our tests on 61 crystals, our DFT code and VASP agreed within 0.05 eV on a centre and 1 point on a share nine times in ten, but another choice of orbitals often changes a share by 10 to 60% of itself, and typically moves a centre by 0.1 eV, or by 0.3 for an early metal's d and 0.7 for a metal's p."}, "notes": ["Our DFT code projects the states on free atoms' orbitals, made orthogonal by Löwdin's method, and our own script averages over energy, so counts and shares are approximate.", "A shell's centre is the mean energy of the middle 80% of its filled states, over all its element's atoms, and its marks are the means around their 10% and 90% points. Its count includes its share of the bonds, so a formally empty shell has one too.", "Energies are from the Fermi level, and states are counted down to −12 eV. A shell may have gaps between its marks, so its centre is a mean and needn't be a level. Weight in a distant band can pull a mark far out, and the centre too.", "Densities of states are of both spins, and are converged to about 5%, except beside narrow peaks and in dips. Those at the Fermi level are averaged over about 0.1 eV, so beside a steep edge they take in its tail.", "The empty d shell of Sr is projected on for the shares, and not for the counts.", "The d shell of Sr is wide enough to take in part of the neighbours' states, so its weight at the Fermi level can be too high.", "These states are calculated without spin–orbit coupling, which would split Au 5d."], "caution": "Some of these results are doubtful; see the notes after them.", "structure": {"cell": {"a": 4.625, "b": 9.772, "c": 13.881}, "sites": [["Sr", "2a", 0, 0, 0], ["Sr", "4i", 0, 0, 0.2942], ["Ag", "2d", 0.5, 0, 0.5], ["Ag", "4h", 0, 0.1824, 0.5], ["Au", "8l", 0, 0.2835, 0.1268], ["Au", "8l", 0, 0.3609, 0.337]], "relaxed_in": "r²SCAN", "starting_structure": "a calculated one from the Alexandria database"}, "values": {"filled_shells": {"Ag 4d": {"electrons_per_atom": 9.9, "centre_eV": -4.68, "lower_mark_eV": -6.0, "upper_mark_eV": -3.2}, "Au 5d": {"electrons_per_atom": 9.8, "centre_eV": -4.27, "lower_mark_eV": -5.7, "upper_mark_eV": -2.7}}, "states_at_the_fermi_level_per_eV_per_atom": 0.27, "mean_states_per_eV_per_atom_in_ranges_from_the_fermi_level": {"−1.5 to 0 eV": 0.28, "−0.3 to 0 eV": 0.26, "0 to 0.3 eV": 0.26, "0 to 1.5 eV": 0.37}, "shares_at_the_fermi_level_percent": {"Sr 4d": 25, "Au 5d": 11, "Ag 4d": 3, "the rest": 62}, "states_at_the_fermi_level_per_eV_per_atom_of_its_element": {"Sr 4d": 0.31, "Ag 4d": 0.038, "Au 5d": 0.05}}, "ground_state": {"method": "r²SCAN", "program": "our DFT code", "energy_above_hull_meV_per_atom": 21, "magnetic_order": "none"}, "notes_on_the_results": {"notes": ["Within 1.5 eV of the Fermi level the density of states, per eV and atom and averaged over about 0.1 eV, is highest (0.47) at +1.00 eV. Within 1.5 eV of the Fermi level it is lowest (0.23) at the lower end of that range.", "The rest of the states lies in shells that aren't named, such as most elements' outer s, or in no orbital, as between the atoms. At the Fermi level it is so large that the named shells are a poor description. Most metals' empty p shells aren't projected on, so their neighbours' counts and shares take in part of that weight."]}, "run_times": {"this_property": ["Our DFT code, r²SCAN single point with density of states, 2 runs (14 atoms, 9×9×9 k-mesh, 16×16×16 k-mesh for the density of states): 2.2 to 3.8 min each on 16 vCPUs.", "Of these, the runs added for the analysis of the shells (methods run: r²SCAN) used 35 vCPU-minutes.", "Of these, the runs added for the analysis of the Fermi level (methods run: r²SCAN) used 61 vCPU-minutes.", "A calculation may also rest on runs that weren't added for it."]}}